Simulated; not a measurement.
{"formula": "NiRhS4", "space_group": "P2_1/c", "property": "Bader charges", "method": {"name": "r²SCAN, with Bader's analysis of the density", "program": "our DFT code", "known_error": "In our tests on over 100 crystals, our DFT code's and VASP's mean charges of an element differed by 0.01 e in the median, and by about 0.3 e at most, in perchlorates, where our DFT code's match a calculation with all the electrons."}, "notes": ["Sites are numbered by element in the order of the structure's list, and are given only where an element's atoms differ by 0.05 e or more.", "A Bader charge is not an oxidation state: in a salt it's usually smaller, and in an alloy it also counts how the atoms share the space.", "Our own script averages the atoms' charges, and gives any maximum of the density on a bond between two like atoms of a non-metal or metalloid to those atoms.", "Electrons between the atoms, as in an electride, count as an atom's unless the density has a maximum there.", "The remaining notes are on the crystal's structure and ground state.", "Without a U, r²SCAN can turn an insulating sulfide or selenide with moments into a metal, as r²SCAN did GaV₄S₈ in our tests, though most such metals had no gap in HSE06 either.", "r²SCAN can give a metal moments that are too large, or that the real one lacks, and can choose the wrong order."], "structure": {"cell": {"a": 5.731, "b": 5.677, "c": 5.699, "beta": 90.81}, "sites": [["Ni", "2a", 0, 0, 0], ["Rh", "2d", 0.5, 0, 0.5], ["S", "4e", 0.1047, 0.1063, 0.3948], ["S", "4e", 0.3936, 0.6075, 0.3911]], "relaxed_in": "r²SCAN", "starting_structure": "a calculated one from the Alexandria database"}, "values": {"mean_charges_e": {"Ni": 0.71, "Rh": 0.51, "S": -0.31}, "charges_of_unlike_sites_e": {"S1": -0.34, "S2": -0.27}, "mean_basin_volumes_Å3": {"Ni": 10.6, "Rh": 14.3, "S": 17.0}}, "ground_state": {"method": "r²SCAN", "program": "our DFT code", "energy_above_hull_meV_per_atom": 48, "magnetic_order": "antiferromagnetic"}, "run_times": {"this_property": ["Our DFT code, r²SCAN single point with Bader charges (12 atoms, 432 k-points, spin-polarised): 83 s on 16 vCPUs (AMD EPYC)."]}}